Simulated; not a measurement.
{"formula": "Y2RuSnSi", "space_group": "C2/m", "property": "Bader charges", "method": {"name": "r²SCAN, with Bader's analysis of the density", "program": "our DFT code", "known_error": "In our tests on over 100 crystals, our DFT code's and VASP's mean charges of an element differed by 0.01 e in the median, and by about 0.3 e at most, in perchlorates, where our DFT code's match a calculation with all the electrons."}, "notes": ["A Bader charge is not an oxidation state: in a salt it's usually smaller, and in an alloy it also counts how the atoms share the space.", "Our own script averages the atoms' charges, and gives any maximum of the density on a bond between two like atoms of a non-metal or metalloid to those atoms.", "Electrons between the atoms, as in an electride, count as an atom's unless the density has a maximum there.", "The values leave out spin–orbit coupling."], "structure": {"cell": {"a": 10.949, "b": 4.286, "c": 10.606, "beta": 118.43}, "sites": [["Y", "4i", 0.0011, 0, 0.1579], ["Y", "4i", 0.1889, 0, 0.6252], ["Ru", "4i", 0.2642, 0, 0.1156], ["Sn", "4i", 0.4799, 0, 0.6284], ["Si", "4i", 0.346, 0, 0.9375]], "relaxed_in": "r²SCAN", "starting_structure": "a calculated one from the Open Quantum Materials Database"}, "values": {"mean_charges_e": {"Y": 1.61, "Ru": -1.34, "Sn": -1.5, "Si": -0.39}, "mean_basin_volumes_Å3": {"Y": 16.5, "Ru": 23.4, "Sn": 34.5, "Si": 18.4}}, "ground_state": {"method": "r²SCAN", "program": "our DFT code", "energy_above_hull_meV_per_atom": 54, "magnetic_order": "none"}, "run_times": {"this_property": ["Our DFT code, r²SCAN single point with Bader charges (10 atoms, 480 k-points): 17 s on 16 vCPUs (AMD EPYC)."]}}